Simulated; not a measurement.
{"formula": "PtS2", "space_group": "P-3m1", "property": "point defect", "of": {"defect": "S vacancy"}, "method": {"name": "HSE06 supercell at one k-point, with the atoms held where r²SCAN+rVV10 left them after a search in PBEsol, and corrected for its size", "program": "VASP 6.6.1, with our DFT code for the band gap and the permittivities, our DFT code for the step to the valence-band top, and pydefect 0.10.1 for the correction", "known_error": "Seven anion vacancies' levels were 0.5 eV from measured ones on average. Any check of this hybrid's levels against measurement, here or in the notes, used r²SCAN's step from the supercell's highest filled level to the valence-band top. None was repeated with the hybrid's own step, which is used here. That step is calculated in our DFT code, and is taken to be the same in VASP."}, "notes": ["Charges from +2 to −2 were calculated, in a supercell of 54 atoms whose images lie 10.7 Å apart. There, at one mean-value k-point, away from Γ, VASP relaxed twelve defect structures with PBEsol, and then, with r²SCAN+rVV10, the best at each charge that the defect held. A relaxation stops, often at its first step in the second functional, once it is predicted to gain under 4 meV more in the first or 8 meV in the second, and that gain is counted. One that runs out of steps may have up to 50 meV left. The size correction (after Kumagai and Oba) uses a static permittivity of 9.9 to 19.4 by axis."], "caution": "The crystal's structure or ground state is in some doubt; see the notes after the results.", "structure": {"cell": {"a": 3.552, "c": 5.127}, "sites": [["Pt", "1a", 0, 0, 0], ["S", "2d", "1/3", "2/3", 0.2391]], "relaxed_in": "r²SCAN+rVV10", "starting_structure": "a measured one from the Crystallography Open Database"}, "values": {"host_band_gap_eV": 1.22, "stable_charges": [0, -1], "transition_levels": [{"charges": "0/-1", "above_valence_band_eV": 0.77, "below_conduction_band_eV": 0.45}]}, "ground_state": {"method": "r²SCAN+rVV10", "program": "our DFT code", "energy_above_hull_meV_per_atom": 0, "magnetic_order": "none"}, "notes_on_the_results": {"notes": ["VASP then ran HSE06 on two of the defect's structures and on the perfect cell, with the atoms held. Those are the states that were stable in r²SCAN or might become so, and the hybrid hasn't tested any other charge. The valence-band top is the perfect cell's highest level, moved by HSE06's own step from its k-point to the true top, and the gap of 1.2 eV is HSE06's by our DFT code. These values leave out spin–orbit coupling, which widens the ground state's gap by 0.05 eV. The step from the perfect cell's highest filled level to the valence-band top is 0.23 eV, by two HSE06 runs in our DFT code on r²SCAN+rVV10's structures: the perfect supercell at its one k-point, and the crystal's own cell on a k-mesh. Having only one k-point shifts that level, usually downwards through the exact exchange, and counting the step from it cancels that error.", "As the Fermi level rises through the gap, the defect's charge goes from 0 to −1. (0/−1) lies 0.77 eV above the valence-band top and 0.45 eV below the conduction-band bottom. No positive state was found to be stable in the gap.", "Counting from the valence-band top, the study from r²SCAN+rVV10's energies, in the same gap, has (0/−1) at 0.82 eV.", "At a charge of 0, its 3 nearest Pt (at first 2.39 Å away) move by under 0.05 Å on average. At a charge of −1, with one unpaired electron and 90% of the atoms' spin on three Pt and three S, its 3 nearest Pt (at first 2.39 Å away) move by under 0.05 Å on average.", "The remaining notes are on the crystal's structure and ground state.", "At its size, the gap in r²SCAN+rVV10 is typically 20 to 40% too narrow, by our tests, and can be under half the real one."]}, "run_times": {"this_property": ["Our DFT code, r²SCAN single point, 2 runs (3 atoms): 2 s (240 k-points) and 7 s (864 k-points) on 4 vCPUs (Intel Xeon).", "Our DFT code, r²SCAN single point with band energies, 4 runs (3 atoms): from 2 s (384 k-points, bands at 4 k-points) to 11 s (450 k-points, bands at 232 k-points) on 4 vCPUs, summing to 23 s.", "Our DFT code, HSE06 single point with band energies (3 atoms, 288 k-points, bands at 3 k-points): 16 s on 16 vCPUs (AMD EPYC).", "Our DFT code, HSE06 single point (3 atoms, 288 k-points): 7 s on 16 vCPUs (AMD EPYC).", "Our DFT code, r²SCAN DFPT Γ-point phonons, permittivity and Born charges with their ground state (3 atoms, 450 k-points, 576-point k-mesh for the field's response in a reduced basis): 79 s on 4 vCPUs (AMD EPYC).", "pydefect, finite-size charge corrections, 12 runs: 2 s each on 4 vCPUs (Intel Xeon), summing to 24 s.", "Our DFT code, HSE06 single point of the perfect supercell for the step to the valence-band top (54 atoms, 1 k-point): 14 s on 16 vCPUs (Intel Xeon).", "Our DFT code, HSE06 single point with band edges for the step to the valence-band top (3 atoms, 320 k-points): 16 s on 16 vCPUs (Intel Xeon).", "Its runs, timed or not, include those on the perfect crystal, and the semilocal search for the defect's structures."]}}